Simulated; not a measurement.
{"formula": "Na4Al3Si3O12Cl", "space_group": "P-43n", "property": "elastic stiffness", "method": {"name": "r²SCAN, from the stresses under strains of about 1% with the atoms relaxed, at 0 K", "program": "dft", "known_error": "In our tests of r²SCAN on semiconductors and insulators without moments, the bulk modulus was typically 6% from the measured one (167 crystals), and the shear modulus 4%, mostly too high (57)."}, "notes": ["The constants are the independent ones, in Voigt's notation.", "The first three moduli are a polycrystal's, as Hill's means of Reuss's and Voigt's bounds, and they give the sound speeds and the Debye temperature. The hydrostatic bulk modulus is a single crystal's, in the limit of zero pressure. The minimum conductivity is Cahill's estimate of what vibrations alone would carry in the same solid fully disordered, at high temperature, and isn't the crystal's.", "An elastically stable crystal can still have unstable vibrations.", "The remaining notes are on the crystal's structure and ground state.", "The gap in r²SCAN is typically 20 to 30% too narrow, by our tests."], "caution": "The crystal's structure or ground state is in some doubt; see the notes after the results.", "structure": {"cell": {"a": 8.867}, "sites": [["Na", "8e", 0.1771, 0.1771, 0.1771], ["Al", "6c", 0.25, 0.5, 0], ["Si", "6d", 0.25, 0, 0.5], ["O", "24i", 0.0641, 0.3612, 0.649], ["Cl", "2a", 0, 0, 0]], "relaxed_in": "r²SCAN", "starting_structure": "a measured one from the Crystallography Open Database"}, "values": {"bulk_modulus_GPa": 59.1, "shear_modulus_GPa": 30.6, "young_modulus_GPa": 78.3, "poisson_ratio": 0.28, "elastically_stable": true, "elastic_constants_GPa": {"C11": 91.7, "C12": 42.9, "C44": 35.6}, "density_g_per_cm3": 2.31, "hydrostatic_bulk_modulus_GPa": 59.1, "bulk_modulus_bounds_GPa": [59.1, 59.1], "shear_modulus_bounds_GPa": [30.1, 31.1], "universal_anisotropy_index": 0.16, "bulk_over_shear_modulus": 1.93, "young_moduli_along_x_y_z_GPa": [64.4, 64.4, 64.4], "linear_compressibilities_along_x_y_z_per_TPa": [5.63, 5.63, 5.63], "longitudinal_sound_speed_km_per_s": 6.58, "transverse_sound_speed_km_per_s": 3.64, "mean_sound_speed_km_per_s": 4.06, "debye_temperature_K": 488, "minimum_lattice_thermal_conductivity_W_per_m_K": 1.3}, "measured": ["Measured: bulk modulus 52 GPa (sodalite, single crystal, K' assumed 4, DAC single-crystal XRD).", "Measured: bulk modulus 49 GPa (sodalite).", "Measured: bulk modulus 52 GPa (sodalite).", "Measured: density 2.3 g/cm³ (sodalite, natural mineral).", "Measured: density 2.3 g/cm³ (sodalite, calculated from X-ray cell).", "Measured: density 2.25 g/cm³ (sodalite, typical natural gem material)."], "ground_state": {"method": "r²SCAN", "program": "dft", "energy_above_hull_meV_per_atom": 0, "magnetic_order": "none"}, "notes_on_the_results": {"notes": ["The remaining notes are on the crystal's structure and ground state.", "Learned potentials relaxed some other structures of this formula and put them higher, and DFT didn't calculate them, so one may still be lower."]}, "run_times": {"this_property": ["r²SCAN relaxation in a fixed cell for the elastic constants, 3 runs (46 atoms, 32 k-points): from 28 s (4 steps) to 59 s (5 steps) on 16 vCPUs (AMD EPYC), summing to 2.3 min."]}}